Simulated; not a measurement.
{"defect": "Al in place of Zn", "place": "0.0 Å into the amorphous Al₂O₃ from interface 2, amorphous InGaZn₄O₇ over amorphous Al₂O₃", "stack": "amorphous Al₂O₃ on amorphous InGaZn₄O₇", "series": ["Al on the Zn site of amorphous InGaZn₄O₇ in a stack of amorphous Al₂O₃ on amorphous InGaZn₄O₇, by its depth at interface 2, amorphous InGaZn₄O₇ over amorphous Al₂O₃"], "model": "The clean cell has 273 atoms and is 11.0 × 11.0 Å in the plane. It repeats 14 Å of amorphous InGaZn₄O₇ and 11 Å of amorphous Al₂O₃, with no vacuum. The periodic stack has 14 Å of amorphous InGaZn₄O₇ and 11 Å of amorphous Al₂O₃, with two abrupt interfaces and no hydrogen. Both glasses were melted and quenched together, with walls to keep their cations from mixing, on the learned potential NEP89, and then annealed on the learned potential PET-MAD, while a restraint kept the layers from polarising along the normal. This one was chosen from 10 that r²SCAN relaxed, by their energies, gaps, built-in fields and odd coordinations. r²SCAN aged it by keeping whichever of 490 local disturbances lowered it, and relaxed its atoms and its period at a fixed area. The disorder of so small a cell leaves a built-in field of about 0.6 V/nm in the amorphous Al₂O₃, in r²SCAN. It is one model of many possible local structures.", "method": "Plane-wave PAW DFT in our DFT code, with waves that fade out about a cutoff of 510 eV and end at 561, the one k-point (¼, ¼, ¼) and 0.01 eV of Gaussian smearing. The meta-GGA r²SCAN and the screened hybrid HSE06 each relaxed all the atoms, at a fixed lattice. The learned potential PET-MAD, which knows no charge, relaxed 96 starts near this site and proposed 31 forms. Rough neutral single points, and then the relaxed states' orbitals, suggested which charges could be stable with the Fermi level between about -0.2 and 4.1 eV on HSE06's scale below. No charge past ±4 was tried, nor past ±2 in a cell that differs from the clean one only by an O atom or an added H. r²SCAN relaxed the likeliest forms, and some that were built by rule, with the charge +1 or 0. In each charge that it held, it also relaxed any new form among the lowest two that another learned potential found from those forms and 32 or more distortions. That search had two rounds, whose starts and forms are counted together, repeats included. The second had more and other distortions, and handed up to twice as many forms to r²SCAN. HSE06 relaxed the lowest of them and further starts, with the charge +1 or 0. Each charge's lowest state was then solved again, in every functional, with a free spin and a search for lower electronic states. A charge counts only if it stays at the defect. Its periodic images are removed by this study's own solution of Komsa and Pasquarello's model, with a Gaussian charge and a fitted dipole between layers of calculated permittivity, lined up at the far atoms. As a check, HSE06 relaxed each state again in a cell of twice the area, without that search. A layer's band edges are calculated apart, in the same functional on a k-mesh, and lined up by the potential at its inner atoms. They are the bulk material's, and lack a thin layer's confinement, though a monolayer's are those of the lone sheet. A crystal's have r²SCAN's shift from spin–orbit coupling, which nothing else has, and a glass's lie in the tails of its bands. No energy has vibrations or temperature.", "known_errors": "Against 10 measured levels of dangling bonds at Si and SiC under SiO₂, HSE06 was 0.58 eV off on average (28% of the gap). That failed our check, as it did no better between like cases than predicting no change. On Si its +1/0 levels were on average 0.31 eV too low (28%), and its 0/−1 levels 0.13 eV too high (12%). On SiC those of a C adatom over a second-layer C, which may not be the measured centre, were 2.01 eV too high (62%). Against 46 measured levels of main-group defects in bulk crystals, placed in the middle of such stacks' channels, HSE06 gave a value for 43, and was 0.13 eV off on average (7% of the gap). That missed our marks, but beat predicting no change between like cases. Against 24 measured levels of transition metals placed likewise, HSE06 was 0.18 eV off on average (13% of the gap). That passed our check. Against 9 measured levels in insulators, which are less surely assigned, HSE06 gave a value for 7, and was 0.54 eV off on average (8% of the insulator's calculated gap), mostly too low. That missed our marks, but beat predicting no change between like cases. Against 36 measured valence offsets at insulators, HSE06 was 0.73 eV off on average (36% of their size), mostly too low. That missed our marks, but beat predicting no change between like cases. HSE06's isotropic hyperfine couplings were a median of 22% from 9 measured ones. That missed our marks, but beat predicting no change between like cases. A 4×4 k-mesh moved r²SCAN's formation energies of seven defects by up to 0.03 eV (about 1%) in a stack on Si that is 12 Å wide, and a Si vacancy's by 0.18 eV (about 5%) in one of 11 Å. The search for forms had one round unless the method says two, and it can miss a lower one, above all in a glass. After one round, a harder search put some charge over 0.1 eV lower in r²SCAN in 18 of 70 random defects, by 0.55 eV on average (19% of those formation energies) and up to 1.3. After two, a third round did so in 8 of 50 others, by 0.47 eV on average (23% of those formation energies) and up to 1.0. A state with fewer than two unpaired electrons had our DFT code's light search for lower electronic states, and its standard one lowered none of 180 such states. In 139 defects, VASP's r²SCAN levels on the same structures differed by 0.02 eV on average (0.8% of the first layer's HSE06 gap).", "notes": ["None of the other charges that were tried gave HSE06 a deep level in that range. This cell can't show a shallow level.", "The defect may have further levels in its own layer's wider gap, since a charge whose orbital lies in the bands of amorphous InGaZn₄O₇ can't be kept on it here."], "conventions": "Edges, levels and orbitals count from each functional's own valence edge of amorphous InGaZn₄O₇, where that layer comes nearest to the defect. A formation energy has the Fermi level there, and exchanges atoms with fcc Al and hcp Zn. A solid element has its r²SCAN structure, a dense k-mesh, and no spin unless it's Cr, Mn, Fe, Co or Ni. A hybrid's energy for a metal is a doubtful zero, as the program often warned there of an unstable state, and its search lowered Co and Ni by 0.1 to 0.3 eV an atom. Atoms keep their numbers in the clean stack. The near atoms' places count from the defect's centre, with z across the layers. Each is at its periodic image nearest that, so a bond may cross the cell's edge. An IAO charge is an atom's charge in our DFT code's intrinsic atomic orbitals.", "the_site_in_the_clean_stack_in_HSE06": {"atoms": [{"atom": "Zn29", "bonds_angstrom": ["O 1.925", "O 1.933", "O 1.999"], "bond_angles_degrees": [96.5, 122.6, 128.2], "iao_charge": 1.52}]}, "band_edges_eV": {"HSE06": {"amorphous InGaZn₄O₇": {"valence": 0.0, "conduction": 2.47}, "amorphous Al₂O₃": {"valence": -0.1, "conduction": 5.34}}, "HISS": {"amorphous InGaZn₄O₇": {"valence": 0.0, "conduction": 3.4}, "amorphous Al₂O₃": {"valence": -0.2, "conduction": 6.31}}, "TASK": {"amorphous InGaZn₄O₇": {"valence": 0.0, "conduction": 2.25}, "amorphous Al₂O₃": {"valence": -0.29, "conduction": 5.83}}, "r²SCAN": {"amorphous InGaZn₄O₇": {"valence": 0.0, "conduction": 1.32}, "amorphous Al₂O₃": {"valence": -0.14, "conduction": 4.23}}}, "lowest held charges as the Fermi level rises through the gap of amorphous InGaZn₄O₇": {"HSE06": ["+1"], "HISS": ["+1"], "TASK": ["+1"], "r²SCAN": ["+1"]}, "charge_states": [{"charge": "+1", "formation_energy_eV": {"HSE06": -4.9, "HISS": -5.47, "r²SCAN": -4.17}, "in_HSE06": {"net_spin_moment_mu_B": 0, "atoms": [{"atom": "Al274", "bonds_angstrom": {"O130": 1.82, "O241": 1.861, "O205": 1.871, "O124": 1.873}, "bond_angles_degrees": [80.7, 90.3, 111.3, 114.7, 115.0, 145.1], "iao_charge": 1.32}, {"atom": "In20", "bonds_angstrom": {"O135": 2.176, "O226": 2.21, "O109": 2.221, "O240": 2.233, "O120": 2.3, "O113": 2.393}, "iao_charge": 1.23, "iao_charge_in_the_clean_stack": 1.25}, {"atom": "O139", "bonds_angstrom": {"Zn39": 2.076, "In21": 2.133, "In17": 2.182, "Zn47": 2.206}, "bond_angles_degrees": [81.8, 87.9, 94.9, 97.8, 128.2, 143.0], "iao_charge": -1.04, "iao_charge_in_the_clean_stack": -0.94}, {"atom": "Zn39", "bonds_angstrom": {"O117": 1.934, "O240": 1.96, "O139": 2.076, "O89": 2.087}, "bond_angles_degrees": [80.9, 85.3, 94.6, 116.6, 125.5, 156.0], "iao_charge": 1.51, "iao_charge_in_the_clean_stack": 1.52}, {"atom": "O241", "bonds_angstrom": {"Al187": 1.86, "Al274": 1.861, "Al173": 1.91}, "bond_angles_degrees": [99.6, 107.8, 139.7], "iao_charge": -0.89, "iao_charge_in_the_clean_stack": -1.04}], "new_bonds_angstrom": {"In20–O113": 2.39, "Zn39–O139": 2.08, "O124–Al274": 1.87, "O130–Al274": 1.82, "O205–Al274": 1.87, "O241–Al274": 1.86}, "broken_bonds_angstrom": {"In20–O139": 2.72, "Zn39–O241": 3.72}, "largest_move_of_a_host_atom_angstrom": {"within 5 Å": 0.83, "beyond": 0.93}, "included_correction_for_periodic_images_eV": 0.09, "near_atoms_angstrom": {"Al274": [0.0, 0.0, 0.0], "O130": [1.72, -0.54, 0.24], "O241": [-0.14, -1.74, -0.65], "O205": [-0.08, 1.82, -0.44], "O124": [-0.95, 0.33, 1.58], "O264": [0.57, 0.48, -2.56], "Al187": [1.63, -2.29, -0.44], "Al170": [1.21, 2.16, -1.74], "Zn66": [-0.74, -1.22, 2.78], "Al175": [3.2, 0.41, 0.13], "O242": [2.61, 1.77, -0.73], "Zn44": [-2.84, 1.22, 1.39], "Al189": [-0.8, 3.31, 0.27], "O82": [-3.48, 0.42, -0.25], "Zn25": [-0.13, 1.64, 3.11], "Al173": [-0.88, -2.68, -2.14], "O80": [1.2, -1.4, 3.07], "O109": [-2.45, 3.55, -0.4], "O117": [-0.21, 4.94, -0.07], "O89": [0.33, -4.54, 2.12], "Zn39": [-1.35, -4.88, 0.94], "O120": [-3.71, 2.94, 2.07], "O240": [-3.1, -4.47, 0.15], "In17": [-3.79, -3.67, 2.11], "Zn47": [-1.03, -4.34, 3.67], "In21": [-2.52, 3.75, 3.65], "O113": [5.12, 2.99, 0.17], "In20": [-4.16, 4.6, 0.55], "O139": [-2.56, -5.43, 2.53], "O135": [-5.04, 4.86, -1.42], "O226": [5.48, -4.91, 1.46]}}, "change of HSE06's formation energy in a cell of twice the area, eV": 0.03, "higher_forms_without_the_electronic_search": {"r²SCAN": [{"eV_higher": 0.45, "net_spin_moment_mu_B": 0, "new_bonds_angstrom": {"O113–Al175": 2.03, "O124–Al274": 1.85, "O130–Al274": 1.8, "Al170–O198": 2.11, "Al175–O214": 2.01, "O205–Al274": 1.8, "O242–Al274": 1.85}, "broken_bonds_angstrom": {"In19–O113": 2.66, "Al191–O214": 2.63}}, {"eV_higher": 0.63, "net_spin_moment_mu_B": 0, "new_bonds_angstrom": {"O124–Al274": 1.81, "O130–Al274": 1.78, "O205–Al274": 1.79}}, {"eV_higher": 0.74, "net_spin_moment_mu_B": 0, "new_bonds_angstrom": {"Ga7–O130": 2.01, "In20–O113": 2.44, "Zn39–O139": 2.07, "O82–Al274": 1.95, "O124–Al274": 1.84, "O127–Al178": 2.15, "Al173–O217": 1.94, "O205–Al274": 1.86, "O241–Al274": 1.81}, "broken_bonds_angstrom": {"Zn26–O84": 3.04, "Zn39–O241": 4.01, "Al173–O201": 2.67, "Al176–O229": 2.55, "Al184–O217": 2.43, "Al190–O238": 2.59}}]}}], "to_add_to_HSE06's_formation_energies_eV": {"with Al from amorphous Al₂O₃ that is in equilibrium with the element O": 7.49}, "charges_tried_and_not_held": {"HSE06": {"0": "an electron lay in the stack's own empty states, wholly or in part"}, "r²SCAN": {"0": "an electron lay in the stack's own empty states, wholly or in part"}}, "agreement_of_the_functionals": {"formation_energies_of_one_sign": "1 of 1"}, "run_times": ["r²SCAN relaxation in our DFT code, 10 runs (273 atoms): 41 to 843 s each on 16 vCPUs (AMD EPYC, Intel Xeon, Intel Xeon 6975P-C).", "search of the defect's forms with the learned potential PET-MAD, 2 runs (273 atoms): 555 to 639 s each on 16 vCPUs (AMD EPYC).", "r²SCAN single point with a search for lower states in our DFT code, 2 runs (273 atoms): 156 to 366 s each on 16 vCPUs (AMD EPYC, Intel Xeon).", "r²SCAN rough single points on the proposed forms in our DFT code, 8 runs (273 atoms): 97 to 333 s each on 16 vCPUs (AMD EPYC, Intel Xeon, Intel Xeon 6975P-C).", "relaxations with a learned potential, and not DFT, 2 runs (273 atoms): 9 to 20 s each on one shared H100.", "HSE06 relaxation in our DFT code, 2 runs (273 atoms): 400 to 512 s each on 16 vCPUs (AMD EPYC, Intel Xeon 6975P-C).", "HSE06 single point with a search for lower states in our DFT code, 2 runs (273 atoms): 607 to 1,808 s each on 32 vCPUs (AMD EPYC, Intel Xeon).", "HSE06 relaxation in our DFT code (273 atoms): 483 s on 32 vCPUs (AMD EPYC).", "HISS single point with a search for lower states in our DFT code, 2 runs (273 atoms): 625 to 780 s each on 32 vCPUs (AMD EPYC).", "TASK single point with a search for lower states in our DFT code, 2 runs (273 atoms): 135 to 311 s each on 16 vCPUs (AMD EPYC, AMD EPYC 9755).", "HSE06 relaxation in our DFT code (546 atoms): 30 s on one H200.", "HSE06 relaxation in our DFT code (546 atoms): 45 s on one H100."]}